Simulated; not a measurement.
{"formula": "LaTaNbGe2", "space_group": "I-4m2", "property": "plasma frequency and Fermi velocity", "method": {"name": "r²SCAN", "program": "The DFT code and BoltzTraP2 26.3.1", "known_error": "In our tests on 28 metals, its plasma frequencies missed the measured ones by 13% in the median and were mostly too high, most of all in the magnets Fe and FeSn, at 1.7 and 2.6 times the measured."}, "notes": ["BoltzTraP2 interpolated the bands from 1183 irreducible k-points. The sums over the Fermi surface are at 300 K, without spin–orbit coupling. The plasma frequency is Drude's, unscreened. All electrons are taken to have one mean free path λ, which isn't calculated. Correlations that make electrons heavier are left out."], "values": {"plasma_frequency_eV": 3.59, "rms_fermi_velocity_1e5_m_per_s": 5.62, "resistivity_times_mean_free_path_1e-16_ohm_m2": 22.7, "lowest_plasma_frequency_eV": 2.08, "highest_plasma_frequency_eV": 4.14, "resistivity_times_mean_free_path_along_best_axis_1e-16_ohm_m2": 17.6, "resistivity_times_mean_free_path_along_worst_axis_1e-16_ohm_m2": 55.7}, "structure": {"cell": {"a": 4.126, "c": 12.22}, "sites": [["La", "2a", 0, 0, 0], ["Ta", "2c", 0, 0.5, 0.25], ["Nb", "2d", 0, 0.5, 0.75], ["Ge", "4e", 0, 0, 0.3922]], "relaxed_in": "r²SCAN", "starting_structure": "a calculated one from the Alexandria database"}, "ground_state": {"method": "r²SCAN", "program": "dft", "energy_above_hull_meV_per_atom": 24, "magnetic_order": "none"}, "notes_on_the_results": {"notes": ["The plasma frequency is 4.14 eV in the ab plane and 2.08 along c, with a root mean square of 3.59. On their own k-mesh, these sums have 0.32 states per eV and atom at the Fermi level.", "The resistivity times λ is 17.6 × 10⁻¹⁶ Ω m² in the ab plane and 55.7 along c, with a harmonic mean of 22.7."]}, "run_times": {"this_property": ["r²SCAN single point with band energies, 5 runs (5 atoms, 400 k-points): from 13 s (bands at 87 k-points) to 31 s (bands at 320 k-points) on 4 vCPUs (AMD EPYC), summing to 1.9 min.", "r²SCAN single point with band energies, 2 runs (5 atoms, 400 k-points): 12 s (bands at 525 k-points) and 18 s (bands at 1,183 k-points) on 16 vCPUs (AMD EPYC).", "BoltzTraP2, band interpolation and Boltzmann transport, 4 runs (5 atoms, 4 bands): from 4 s (87 irreducible k-points) to 10 s (1,183 irreducible k-points) on 4 vCPUs (Intel Xeon), summing to 24 s.", "Together these used 17 vCPU-minutes."]}}